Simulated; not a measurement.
{"formula": "CuCo2F6", "space_group": "P4_2/mnm", "property": "altermagnetism and spin splitting", "method": {"name": "r²SCAN+U (U = 2.3 eV on Co)", "program": "dft", "known_error": "Its classing of a given order agreed with a second analysis for all 137 antiferromagnets in our tests, and r²SCAN overstated the largest splitting by 40% in the one metal that we set against photoemission (Yang et al., arXiv:2405.12575)."}, "notes": ["A mean splitting is over a k-mesh with points where symmetry allows no splitting, which in our tests made it typically 5% too low, and can hide most of a small one.", "The remaining notes are on the crystal's structure and ground state.", "r²SCAN+U can choose the wrong magnetic order, or give one to a crystal that really has none."], "caution": "The crystal's structure or ground state is in some doubt; see the notes after the results.", "structure": {"cell": {"a": 4.616, "c": 9.682}, "sites": [["Cu", "2a", 0, 0, 0], ["Co", "4e", 0, 0, 0.3332], ["F", "4f", 0.2948, 0.2948, 0], ["F", "8j", 0.3031, 0.3031, 0.3315]], "relaxed_in": "r²SCAN+U (U = 2.3 eV on Co)", "starting_structure": "a calculated one from the Alexandria database"}, "values": {"is_altermagnet": true, "largest_spin_moment_within_a_sphere_μB": 2.61, "wave_type": "d", "mean_splitting_in_the_top_1_eV_of_filled_states_eV": 0.044, "mean_splitting_in_the_bottom_1_eV_of_empty_states_eV": 0.077, "largest_splitting_in_those_filled_states_eV": 0.27, "is_clearly_below_other_sorts_of_order": true, "best_other_order_less_best_altermagnet_meV_per_magnetic_atom": 4.4}, "ground_state": {"method": "r²SCAN+U", "program": "dft", "energy_above_hull_meV_per_atom": 15, "magnetic_order": "antiferromagnetic"}, "notes_on_the_results": {"notes": ["In the calculated order, spins are parallel out to 3.23 Å, and opposed in all of the Co–Co pairs at 3.64 Å and in all of the Co–Cu pairs at 3.64 Å. The real crystal's pattern can be another.", "It is an altermagnet, of d-wave type. No translation or inversion takes one spin's atoms to the other's, but a fourfold screw rotation does. So the two spins' bands are split, with a sign that changes across two surfaces through Γ. Of the orders that were searched, the best that isn't an altermagnet lies 5.3 meV per Cu or Co atom higher. That compares the best order of each sort on the structure and k-points of the search's rougher runs, and so leaves out what each gains by relaxing. An order that alternates from cell to cell is no altermagnet. For each of the 5 distinct ways to double the cell, the one that is most like this order was also run, with no atom moved from this order's own relaxed structure. The lowest of those, which alternates across the (001) planes, lies 4.4 meV per Cu or Co atom higher. The energy that is given for the best other order counts the lowest of the doubled cells too.", "The splittings leave out spin–orbit coupling, and are between each band and the same band of the other spin at its k-point. The largest splitting found in the top 1 eV of the filled states is 0.27 eV, between −0.51 and −0.24 eV from the valence top, at a point near k = (0.25, 0.25, 0). Bands are paired in order of energy, which understates a splitting where they cross. Here k is in the reciprocal axes of the conventional cell.", "The remaining notes are on the crystal's structure and ground state.", "The crystal has moments on Cu, which has no U, and in our tests on such compounds the gap in r²SCAN+U was typically a third of HSE06's."]}, "run_times": {"this_property": ["r²SCAN+U single point (18 atoms, 128 k-points, spin-polarised): 32 s on 4 vCPUs (AMD EPYC).", "r²SCAN+U single point, 5 runs (36 atoms, 64 k-points, spin-polarised): 20 to 82 s each on 16 vCPUs (AMD EPYC), summing to 3.5 min.", "Together these used 57 vCPU-minutes."]}}